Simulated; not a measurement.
{"formula": "PaSb2", "space_group": "P4/nmm", "property": "Mössbauer parameters", "of": {"nucleus": "121Sb"}, "method": {"name": "r²SCAN+rVV10", "program": "dft", "known_error": "In our tests its isomer shifts missed 16 measured ones by 0.5 mm/s on average, and its quadrupole couplings missed 83 measured ones of various elements, three of them Sb's, by 10% in the median."}, "notes": ["The parameters are for atoms at rest. Velocities are for the γ ray of 37.13 keV. The coupling is eQVzz, for the ground level's tabulated quadrupole moment Q of −543 mb (Stone, IAEA, INDC(NDS)-0833, 2021). A site's number counts its element's sites in the structure's order.", "The hyperfine field rests on the calculated magnetic order, leaves out its orbital and dipolar parts, and isn't given as a value. At Sb in Pd₂MnSb it was 15% too large (Phys. Rev. C 13, OSTI 7362589).", "The isomer shift is against InSb, from the density at the nucleus by a straight line that is fitted to the measured shifts of 16 sites. In our tests that line put InSb itself at +0.47 mm/s, and not at zero. How well it ranks similar crystals hasn't been tested.", "Spin–orbit coupling is left out, which can move the gradients at and beside Pa and Sb. In our tests it moved some heavy elements' by next to nothing, and Bi's in Bi₂Se₃ by over half.", "The gradients are those of the magnetic state, whose order, uneven filling of the orbitals or slight distortion can give a site a gradient or an asymmetry that the structure's symmetry forbids.", "The remaining notes are on the crystal's structure and ground state.", "Few compounds of Pa have been made, so a missing competing phase is likelier than usual.", "A partly filled 5f shell has several states in r²SCAN, and a calculation can end in one that is up to 0.1 eV per atom above the lowest, with another gap and another ranking of the magnetic orders. In our tests, r²SCAN's volumes for metals with moments on uranium, plutonium or americium ran from 6% too small to 15% too large.", "The ground state's moments on protactinium are the spins alone, without the orbital moments that spin–orbit coupling brings. The real moments on protactinium, and their order, may be quite different, and in many such metals they vanish.", "DFT can miss strong correlation in the 5f bands of protactinium, so the real states at the Fermi level may be quite different."], "caution": "The crystal's structure or ground state is in some doubt; see the notes after the results.", "structure": {"origin_choice": 2, "cell": {"a": 4.309, "c": 8.733}, "sites": [["Pa", "2c", 0.25, 0.25, 0.2754], ["Sb", "2a", 0.75, 0.25, 0], ["Sb", "2c", 0.25, 0.25, 0.6371]], "relaxed_in": "r²SCAN+rVV10", "starting_structure": "a calculated one from the Materials Project"}, "values": {"sites": {"Sb1": {"isomer_shift_mm_per_s": -0.43, "quadrupole_coupling_mm_per_s": 11.9, "Vzz_1e21_V_per_m2": -27.1, "asymmetry": 0, "Vzz_axis": "along c", "contact_hyperfine_field_T": null}, "Sb2": {"isomer_shift_mm_per_s": 0.8, "quadrupole_coupling_mm_per_s": -2.11, "Vzz_1e21_V_per_m2": 4.81, "asymmetry": 0, "Vzz_axis": "along c (towards a neighbouring Pa)", "contact_hyperfine_field_T": null}}, "mean_isomer_shift_mm_per_s": 0.19}, "ground_state": {"method": "r²SCAN+rVV10", "program": "dft", "energy_above_hull_meV_per_atom": 0, "magnetic_order": "antiferromagnetic", "kind_of_order_is_decided_in_this_method": false}, "notes_on_the_results": {"notes": ["At Sb1 the calculation gives a contact hyperfine field of size 5.6 T.", "At Sb2 the calculation gives a contact hyperfine field of size 2.9 T.", "By Löwdin's projections, Sb1's valence shell holds 1.54 s and 3.23 p electrons, of which the p orbital along the axis of Vzz holds 1.22 electrons, and the two across it 1.00 each on average; Sb2's valence shell holds 1.46 s and 3.44 p electrons, of which the p orbital along the axis of Vzz holds 1.13 electrons, and the two across it 1.15 each on average. These counts move charge from anions to cations, so they compare only between sites with like neighbours, and to about 0.03 electron. In our tests such counts followed large changes of a gradient, but not always those of about 10%. In a few test crystals an s electron was worth about −19 mm/s of shift, and a p electron +1.", "The remaining notes are on the crystal's structure and ground state.", "The magnetic order is undecided, since the lowest states are too close to rank with confidence. Only some starts reach its moments, and DFT often gives such a metal moments that the real one lacks, so this one's may not be real.", "Spin–orbit coupling takes the ground state's density of states at the Fermi level from 0.78 to 1.02 per eV per atom. So large a change may come from a sharp peak, and is then unreliable.", "The moments vanish in a run with spin–orbit coupling, so the magnetic order that is given may exist only without it."]}, "run_times": {"this_property": ["r²SCAN+rVV10 single point with electric field gradients, 2 runs (12 atoms, spin-polarised): 46 s (256 k-points) and 55 s (576 k-points) on 16 vCPUs (AMD EPYC).", "r²SCAN+rVV10 single point (12 atoms, 256 k-points, spin-polarised): 44 s on 16 vCPUs (AMD EPYC).", "Together these used 39 vCPU-minutes."]}}